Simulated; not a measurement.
{"formula": "Pd2PtP", "space_group": "Pnma", "property": "Bader charges", "method": {"name": "r²SCAN, with Bader's analysis of the density", "program": "our DFT code", "known_error": "In our tests on over 100 crystals, our DFT code's and VASP's mean charges of an element differed by 0.01 e in the median, and by about 0.3 e at most, in perchlorates, where our DFT code's match a calculation with all the electrons."}, "notes": ["A Bader charge is not an oxidation state: in a salt it's usually smaller, and in an alloy it also counts how the atoms share the space.", "Our own script averages the atoms' charges, and gives any maximum of the density on a bond between two like atoms of a non-metal or metalloid to those atoms.", "Electrons between the atoms, as in an electride, count as an atom's unless the density has a maximum there.", "The values leave out spin–orbit coupling."], "structure": {"cell": {"a": 5.77, "b": 7.64, "c": 5.386}, "sites": [["Pd", "8d", 0.176, 0.0651, 0.1746], ["Pt", "4c", 0.0202, 0.25, 0.6321], ["P", "4c", 0.3856, 0.25, 0.4688]], "relaxed_in": "r²SCAN", "starting_structure": "a calculated one from the Alexandria database"}, "values": {"mean_charges_e": {"Pd": 0.04, "Pt": -0.3, "P": 0.21}, "mean_basin_volumes_Å3": {"Pd": 15.0, "Pt": 18.1, "P": 11.3}}, "ground_state": {"method": "r²SCAN", "program": "our DFT code", "energy_above_hull_meV_per_atom": 27, "magnetic_order": "none"}, "run_times": {"this_property": ["Our DFT code, r²SCAN single point with Bader charges (16 atoms, 392 k-points): 43 s on 16 vCPUs (Intel Xeon)."]}}